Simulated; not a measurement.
{"series": "C on Hf's site in different crystals", "what_changes": "the host, in order of its band gap", "about": "These values are gathered from the members' own records, and the series may have further members that aren't given here. A pair of members is compared in the methods that have both. The methods disagree on it if two put it in opposite orders, each by more than any stated margin, and it's otherwise too close to tell if one is within that margin. Signs are counted likewise. A percentage is null where the mean size is within the margin. Agreement between methods doesn't show that they're right.", "quantities": [{"quantity": "the donor level, at which it stops being positive, in eV below the conduction-band bottom", "methods_and_checks": ["Each member is one guest atom in a supercell at one k-point, corrected for the cell's size, and usually by a larger cell in r²SCAN, which in narrow gaps has four. With VASP its structures were searched for in PBEsol and relaxed in r²SCAN, with rVV10 where that is named. The hybrids HSE06 and DD-RSH-CAM, in our DFT code, start mainly from those and from each other's, and r²SCAN's levels are set against HSE06's band edges, so the three aren't independent. Spin–orbit coupling is left out. Where an element has several sites, members may be on different ones. A value that isn't settled is left out, and the members' own records have further doubts. On 104 measured levels r²SCAN was 14% of the gap off on average, which passed our mark. It missed on 3d metals on a site and in Ge. On 105 measured levels HSE06 was 13% of the gap off on average, which passed our mark. It missed on 3d metals on a site, on interstitials and in Ge. On 98 measured levels DD-RSH-CAM was 16% of the gap off on average, which passed our mark. It missed on 3d metals on a site, on interstitials, in Ge, on single acceptors, on interstitial hydrogen and on 3d metals. The tests of the method as it's run here weren't blind: the calculation, and our rules for which values count, were refined after results on those cases had been seen, though nothing was fitted to them. In earlier blind tests against measurement, all three passed our mark on hydrogen and missed it on single donors, and r²SCAN passed it on 3d metals and missed it on single acceptors. A level in the gap is never negative, so the tally of signs says nothing here."], "members": [{"member": "HfS2 (P-3m1)", "note": "It is (+2/0) in each method.", "r²SCAN+rVV10": 1.59, "HSE06": 1.45, "DD-RSH-CAM": 1.51}, {"member": "HfZrO4 (Cmmm)", "note": "It is (+4/0) in HSE06. It rests on a trapped carrier's orbital in r²SCAN.", "r²SCAN": 4.51, "HSE06": 4.45, "DD-RSH-CAM": 4.84}, {"member": "HfZrO4 (P-1)", "note": "None is counted, though there may be one, in r²SCAN. It isn't settled in HSE06 and DD-RSH-CAM."}, {"member": "HfZrO4 (P2_1)", "note": "It is (+2/0) in HSE06. It rests on a trapped carrier's orbital in r²SCAN.", "r²SCAN": 4.72, "HSE06": 4.78, "DD-RSH-CAM": 5.03}, {"member": "HfO2 (P2_1/c)", "note": "It rests on a trapped carrier's orbital in r²SCAN.", "r²SCAN": 4.68, "HSE06": 4.98, "DD-RSH-CAM": 5.24}, {"member": "HfO2 (Pca2_1)", "note": "It is (+2/0) in HSE06. It rests on a trapped carrier's orbital in r²SCAN.", "r²SCAN": 5.04, "HSE06": 5.17, "DD-RSH-CAM": 5.41}, {"member": "HfSiO4 (I4_1/amd)", "note": "It rests on a trapped carrier's orbital in r²SCAN.", "r²SCAN": 5.55, "HSE06": 6.11, "DD-RSH-CAM": 6.47}], "agreement": {"margin": 0.05, "all methods": {"on_each_member's_sign": {"agree": 6, "disagree": 0}, "on_each_pair's_order": {"agree": 14, "disagree": 0, "too_close_to_tell": 1}}, "DD-RSH-CAM against HSE06": {"on_each_member's_sign": {"agree": 6, "disagree": 0}, "on_each_pair's_order": {"agree": 15, "disagree": 0}, "mean_difference": 0.26, "mean_absolute_difference_as_percent_of_the_mean_size": 5.8, "mean_absolute_difference_in_changes_between_members_as_percent_of_their_mean_size": 7.9}, "r²SCAN against HSE06": {"on_each_member's_sign": {"agree": 5, "disagree": 0}, "on_each_pair's_order": {"agree": 9, "disagree": 0, "too_close_to_tell": 1}, "mean_difference": -0.198, "mean_absolute_difference_as_percent_of_the_mean_size": 4.4, "mean_absolute_difference_in_changes_between_members_as_percent_of_their_mean_size": 39.9}}}, {"quantity": "the acceptor level, at which it turns negative, in eV above the valence-band top", "methods_and_checks": ["Each member is one guest atom in a supercell at one k-point, corrected for the cell's size, and usually by a larger cell in r²SCAN, which in narrow gaps has four. With VASP its structures were searched for in PBEsol and relaxed in r²SCAN, with rVV10 where that is named. The hybrids HSE06 and DD-RSH-CAM, in our DFT code, start mainly from those and from each other's, and r²SCAN's levels are set against HSE06's band edges, so the three aren't independent. Spin–orbit coupling is left out. Where an element has several sites, members may be on different ones. A value that isn't settled is left out, and the members' own records have further doubts. On 104 measured levels r²SCAN was 14% of the gap off on average, which passed our mark. It missed on 3d metals on a site and in Ge. On 105 measured levels HSE06 was 13% of the gap off on average, which passed our mark. It missed on 3d metals on a site, on interstitials and in Ge. On 98 measured levels DD-RSH-CAM was 16% of the gap off on average, which passed our mark. It missed on 3d metals on a site, on interstitials, in Ge, on single acceptors, on interstitial hydrogen and on 3d metals. The tests of the method as it's run here weren't blind: the calculation, and our rules for which values count, were refined after results on those cases had been seen, though nothing was fitted to them. In earlier blind tests against measurement, all three passed our mark on hydrogen and missed it on single donors, and r²SCAN passed it on 3d metals and missed it on single acceptors. A level in the gap is never negative, so the tally of signs says nothing here."], "members": [{"member": "HfS2 (P-3m1)", "note": "It is (0/−2) in r²SCAN+rVV10 and HSE06.", "r²SCAN+rVV10": 1.53, "HSE06": 1.55, "DD-RSH-CAM": 1.68}, {"member": "HfZrO4 (Cmmm)", "note": "It is (0/−2) in each method.", "r²SCAN": 4.1, "HSE06": 4.32, "DD-RSH-CAM": 5.16}, {"member": "HfZrO4 (P-1)", "note": "It is (0/−2) in DD-RSH-CAM.", "r²SCAN": 4.34, "HSE06": 4.71, "DD-RSH-CAM": 5.5}, {"member": "HfZrO4 (P2_1)", "note": "It is (0/−2) in each method.", "r²SCAN": 4.11, "HSE06": 4.3, "DD-RSH-CAM": 5.05}, {"member": "HfO2 (P2_1/c)", "note": "It is (0/−2) in each method.", "r²SCAN": 4.15, "HSE06": 4.42, "DD-RSH-CAM": 5.22}, {"member": "HfO2 (Pca2_1)", "note": "It is (0/−2) in each method.", "r²SCAN": 4.07, "HSE06": 4.31, "DD-RSH-CAM": 5.08}, {"member": "HfSiO4 (I4_1/amd)", "r²SCAN": 3.69, "HSE06": 4.01, "DD-RSH-CAM": 5.08}], "agreement": {"margin": 0.05, "all methods": {"on_each_member's_sign": {"agree": 7, "disagree": 0}, "on_each_pair's_order": {"agree": 14, "disagree": 0, "too_close_to_tell": 7}}, "DD-RSH-CAM against HSE06": {"on_each_member's_sign": {"agree": 7, "disagree": 0}, "on_each_pair's_order": {"agree": 16, "disagree": 0, "too_close_to_tell": 5}, "mean_difference": 0.736, "mean_absolute_difference_as_percent_of_the_mean_size": 18.6, "mean_absolute_difference_in_changes_between_members_as_percent_of_their_mean_size": 29.4}, "r²SCAN against HSE06": {"on_each_member's_sign": {"agree": 6, "disagree": 0}, "on_each_pair's_order": {"agree": 10, "disagree": 0, "too_close_to_tell": 5}, "mean_difference": -0.268, "mean_absolute_difference_as_percent_of_the_mean_size": 6.2, "mean_absolute_difference_in_changes_between_members_as_percent_of_their_mean_size": 31.8}}}, {"quantity": "formation energy from the elements at 0 K, with the Fermi level in mid-gap, in eV", "methods_and_checks": ["The guest comes from its element at 0 K, and any atom that it replaces returns to its own, so no compound limits their chemical potentials. The Fermi level is in the middle of HSE06's gap, and each method has its own lowest charge there. The elements have r²SCAN's structures and magnetic orders in each method, but for weak moments and moves worth under 0.05 eV, and any change that r²SCAN found in a larger supercell is added in each. Unless it's noted otherwise, the r²SCAN and rev-vdW-DF2 values are VASP's, shifted by our DFT code's difference from it on single points in r²SCAN. The HSE06 value comes from the same code and supercells as its levels, with no dispersion forces. The rev-vdW-DF2 value comes from single points in VASP on r²SCAN's structures and spins, at each charge within 0.5 eV of the lowest in r²SCAN. HSE06's and rev-vdW-DF2's formation energies haven't been checked against measurements."], "members": [{"member": "HfS2 (P-3m1)", "note": "HSE06's value rests on elemental Hf, and a hybrid is poorly suited to a metal with partly filled d bands.", "r²SCAN+rVV10": 8.6, "HSE06": 8.68, "rev-vdW-DF2": 7.86}, {"member": "HfZrO4 (Cmmm)", "note": "HSE06's value rests on elemental Hf, and a hybrid is poorly suited to a metal with partly filled d bands. The shift of VASP's values is 0.43 eV downwards.", "r²SCAN": 9.91, "HSE06": 9.52, "rev-vdW-DF2": 9.29}, {"member": "HfZrO4 (P-1)", "note": "HSE06's value rests on elemental Hf, and a hybrid is poorly suited to a metal with partly filled d bands. The shift of VASP's values is 0.38 eV downwards.", "r²SCAN": 9.32, "HSE06": 8.88, "rev-vdW-DF2": 8.85}, {"member": "HfZrO4 (P2_1)", "note": "HSE06's value rests on elemental Hf, and a hybrid is poorly suited to a metal with partly filled d bands. The shift of VASP's values is 0.40 eV downwards.", "r²SCAN": 9.35, "HSE06": 8.92, "rev-vdW-DF2": 8.84}, {"member": "HfO2 (P2_1/c)", "note": "HSE06's value rests on elemental Hf, and a hybrid is poorly suited to a metal with partly filled d bands. The shift of VASP's values is 0.40 eV downwards.", "r²SCAN": 9.52, "HSE06": 9.06, "rev-vdW-DF2": 9.04}, {"member": "HfO2 (Pca2_1)", "note": "HSE06's value rests on elemental Hf, and a hybrid is poorly suited to a metal with partly filled d bands. The shift of VASP's values is 0.38 eV downwards.", "r²SCAN": 9.53, "HSE06": 9.11, "rev-vdW-DF2": 9.05}, {"member": "HfSiO4 (I4_1/amd)", "note": "HSE06's value rests on elemental Hf, and a hybrid is poorly suited to a metal with partly filled d bands. The shift of VASP's values is 0.36 eV downwards.", "r²SCAN": 14.3, "HSE06": 13.93, "rev-vdW-DF2": 13.63}], "agreement": {"margin": 0.1, "all methods": {"on_each_member's_sign": {"agree": 7, "disagree": 0}, "on_each_pair's_order": {"agree": 19, "disagree": 0, "too_close_to_tell": 2}}, "rev-vdW-DF2 against HSE06": {"on_each_member's_sign": {"agree": 7, "disagree": 0}, "on_each_pair's_order": {"agree": 19, "disagree": 0, "too_close_to_tell": 2}, "mean_difference": -0.22, "mean_absolute_difference_as_percent_of_the_mean_size": 2.3, "mean_absolute_difference_in_changes_between_members_as_percent_of_their_mean_size": 18.1}, "r²SCAN against HSE06": {"on_each_member's_sign": {"agree": 6, "disagree": 0}, "on_each_pair's_order": {"agree": 13, "disagree": 0, "too_close_to_tell": 2}, "mean_difference": 0.418, "mean_absolute_difference_as_percent_of_the_mean_size": 4.2, "mean_absolute_difference_in_changes_between_members_as_percent_of_their_mean_size": 2.3}}}]}